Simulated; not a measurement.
{"formula": "Zr3Au2Zn7", "space_group": "R-3m", "property": "magnetic ground state among collinear orders", "method": {"name": "r²SCAN", "program": "dft", "known_error": "On metals with no moment on V to Ni or in an f shell in our tests, it told rightly whether a magnet has a net moment or is an antiferromagnet in 4 of 7, gave moments to 7 of 18 that have no magnetic order, and made weak magnets' moments several times too large. Its competing phases and elements may have used any of our builds. Put on one zero, their energies agreed within 0.13 meV per atom in nine of ten, but about one magnetic run in fifty ended in another state."}, "notes": ["The moments are spins alone, and a site's is that within a sphere whose radius is about 0.4 of its atom's shortest bond.", "A label such as Zr1 counts that element's sites, in the structure's order.", "The values with spin–orbit coupling rest on a further run, with no atom moved and the spins started along c. All the others leave it out.", "r²SCAN can give a metal moments that are too large, or that the real one lacks, and can choose the wrong order."], "caution": "Some of these results are doubtful; see the notes after them.", "structure": {"cell": {"a": 5.194, "c": 25.62}, "sites": [["Zr", "3a", 0, 0, 0], ["Zr", "6c", 0, 0, 0.1453], ["Au", "6c", 0, 0, 0.3353], ["Zn", "3b", 0, 0, 0.5], ["Zn", "18h", 0.1633, 0.8367, 0.2469]], "relaxed_in": "r²SCAN", "starting_structure": "a calculated one from the Alexandria database"}, "values": {"magnetic_order": "ferromagnetic", "kind_of_order_is_decided_in_this_method": true, "net_moment_μB_per_formula_unit": 2.35, "magnetisation_T": 0.14, "site_moments_μB": {"Zr1": 0.09, "Zr2": 0.61}, "spin_polarisation_at_fermi_level_percent": -26, "with_spin_orbit": {"sizes_of_spin_moments_μB": {"Zr": {"from": 0.08, "to": 0.59}}, "net_spin_moment_μB_per_formula_unit": 2.25}, "without_it_on_the_same_k_points": {"sizes_of_spin_moments_μB": {"Zr": {"from": 0.09, "to": 0.59}}, "net_spin_moment_μB_per_formula_unit": 2.27}, "list_of_orders": [{"order": "parallel spins", "energy_meV_per_magnetic_atom": 0}, {"order": "spins opposed in none of the Zr2–Zr2 pairs at 3.19 Å and all at 7.45 Å", "energy_meV_per_magnetic_atom": 12.5}, {"order": "spins opposed in 1/6 of the Zr2–Zr2 pairs at 3.19 Å and all at 7.45 Å", "energy_meV_per_magnetic_atom": 19.7}, {"order": "spins opposed in 1/3 of the Zr2–Zr2 pairs at 3.19 Å and all at 7.45 Å (0.5 μB on Zr)", "energy_meV_per_magnetic_atom": 38}]}, "ground_state": {"method": "r²SCAN", "program": "dft", "energy_above_hull_meV_per_atom": 34}, "notes_on_the_results": {"notes": ["By their coarse meshes of k-points, the list's energies can be several meV off.", "The polarisation is averaged over about 0.1 eV, and is negative since it favours the minority spin.", "This is the lowest state found from ten collinear starts. The list's distances and energies, per magnetic atom, are from rougher runs with fewer k-points, on the structure relaxed from parallel spins. With the two compared states relaxed and with the full k-points, the best other state lies 16.5 meV per magnetic atom higher. The list leaves out further states, from +45 up. The atoms that count as magnetic here are 2/3 of the Zr."]}}